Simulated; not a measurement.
{"formula": "FeTi(PO4)2", "space_group": "P1", "property": "magnetic ground state among collinear orders", "method": {"name": "r²SCAN+U (U = 2.5 eV on Fe and 1.4 eV on Ti)", "program": "dft", "known_error": "On oxides and halides with a U in our tests, it told rightly whether a magnet has a net moment or is an antiferromagnet in 158 of 184, missed measured ordered moments by 0.3 μB on average, and gave an order to 10 of 11 that really have none. Its competing phases and elements may have used any of our builds. Put on one zero, their energies agreed within 0.13 meV per atom in nine of ten, but about one magnetic run in fifty ended in another state."}, "notes": ["The moments are spins alone, and a site's is that within a sphere whose radius is about 0.4 of its atom's shortest bond.", "A label such as Fe1 counts that element's sites, in the structure's order.", "In our tests on oxides, the gap in r²SCAN with a U missed measured ones by 0.5 eV on average, and was about as often too wide as too narrow.", "With a U, an order of the d orbitals can distort a crystal far more than it really does."], "caution": "Some of these results are doubtful; see the notes after them.", "values": {"magnetic_order": "antiferromagnetic", "kind_of_order_is_decided_in_this_method": true, "net_moment_μB_per_formula_unit": 0.0, "site_moments_μB": {"Fe1": [3.5, -3.5], "Fe2": [3.47, -3.47], "Fe3": [3.54, -3.54], "Ti1": [0.03, -0.03], "O6": [0.04, -0.04], "O21": [0.04, -0.04], "O1": [0.03, -0.03]}, "list_of_orders": [{"order": "the ground state's order (spins opposed in none of the Fe1–Fe2 pairs at 2.86 Å, all of the Fe2–Fe3 pairs at 4.98 Å, all at 5.01 Å, all of the Fe1–Fe3 pairs at 6.04 Å and none at 6.06 Å)", "energy_meV_per_magnetic_atom": -1.2}, {"order": "spins opposed in none of the Fe1–Fe2 pairs at 2.86 Å, none of the Fe2–Fe3 pairs at 4.98 Å, none at 5.01 Å, none of the Fe1–Fe3 pairs at 6.04 Å and all at 6.06 Å", "energy_meV_per_magnetic_atom": -1.0}, {"order": "spins opposed in none of the Fe1–Fe2 pairs at 2.86 Å, all of the Fe2–Fe3 pairs at 4.98 Å, half at 5.01 Å, all of the Fe1–Fe3 pairs at 6.04 Å and half at 6.06 Å", "energy_meV_per_magnetic_atom": -0.8}, {"order": "parallel spins", "energy_meV_per_magnetic_atom": 0}, {"order": "spins opposed in all of the Fe1–Fe2 pairs at 2.86 Å, all of the Fe2–Fe3 pairs at 4.98 Å, all at 5.01 Å, none of the Fe1–Fe3 pairs at 6.04 Å and none at 6.06 Å", "energy_meV_per_magnetic_atom": 2.8}]}, "structure": {"cell": {"a": 8.417, "b": 8.503, "c": 8.504, "alpha": 60.89, "beta": 61.22, "gamma": 61.18}, "sites": [["Fe", "1a", 0, 0, 0], ["Fe", "1a", 0.1384, 0.1376, 0.141], ["Fe", "1a", 0.4967, 0.4968, 0.497], ["Ti", "1a", 0.3497, 0.3487, 0.3492], ["Ti", "1a", 0.6394, 0.6409, 0.6428], ["Ti", "1a", 0.8539, 0.8535, 0.8535], ["P", "1a", 0.0409, 0.7401, 0.459], ["P", "1a", 0.2412, 0.5411, 0.9489], ["P", "1a", 0.455, 0.04, 0.7404], ["P", "1a", 0.5419, 0.9485, 0.2426], ["P", "1a", 0.7401, 0.456, 0.0422], ["P", "1a", 0.9451, 0.2434, 0.5411], ["O", "1a", 0.0373, 0.8978, 0.2709], ["O", "1a", 0.0811, 0.7373, 0.941], ["O", "1a", 0.1118, 0.309, 0.4912], ["O", "1a", 0.1818, 0.3898, 0.9739], ["O", "1a", 0.239, 0.5818, 0.4427], ["O", "1a", 0.2631, 0.0394, 0.8955], ["O", "1a", 0.3059, 0.4916, 0.1149], ["O", "1a", 0.3911, 0.9713, 0.1819], ["O", "1a", 0.4021, 0.5736, 0.7535], ["O", "1a", 0.4405, 0.2347, 0.5798], ["O", "1a", 0.4893, 0.1152, 0.3063], ["O", "1a", 0.5188, 0.8849, 0.6592], ["O", "1a", 0.5711, 0.7548, 0.4057], ["O", "1a", 0.5798, 0.4393, 0.2375], ["O", "1a", 0.6157, 0.9985, 0.8077], ["O", "1a", 0.658, 0.5162, 0.8872], ["O", "1a", 0.7393, 0.9426, 0.0831], ["O", "1a", 0.7481, 0.4047, 0.5715], ["O", "1a", 0.8031, 0.6196, 0.999], ["O", "1a", 0.8872, 0.6544, 0.5219], ["O", "1a", 0.8969, 0.2665, 0.0446], ["O", "1a", 0.9399, 0.0824, 0.7365], ["O", "1a", 0.9692, 0.185, 0.3904], ["O", "1a", 0.9976, 0.8044, 0.6209]], "relaxed_in": "r²SCAN+U (U = 2.5 eV on Fe and 1.4 eV on Ti)", "starting_structure": "a calculated one from the Materials Project"}, "ground_state": {"method": "r²SCAN+U", "program": "dft", "energy_above_hull_meV_per_atom": 19}, "notes_on_the_results": {"notes": ["By their coarse meshes of k-points, the list's energies can be several meV off.", "The crystal's structure is within 0.1 Å of space group R3.", "The crystal's relaxation began in space group R3 with 36 atoms in the primitive cell, and didn't keep that symmetry.", "Spins are parallel out to 2.86 Å, and opposed in all of the Fe2–Fe3 pairs at 4.98 Å and in all at 5.01 Å. The spins form (1 1 −1) layers 1.6 to 2.1 Å apart, two up and two down.", "This is the lowest state found from 33 collinear starts. The list's distances and energies, per Fe, are from rougher runs with fewer k-points, on the structure relaxed from parallel spins. With the full k-points, and relaxed only where that promised a gain, this state lies 1.2 meV per Fe below parallel spins. Relaxing this order promised next to no gain, so its structure is the one to which the parallel start relaxed. The list leaves out further states, from −0.8 up.", "The electrons with a U may settle in several states, and this is the lowest that a search found in this cell. The orbitals with a U have less symmetry than the starting structure, and the atoms were free to follow. A run that starts from free atoms' orbitals, with high parallel spins, ends instead in another insulating state. That lies 2 meV per atom above the lowest state that a search of the orbitals finds, with both on a starting guess that a learned potential had relaxed and DFT hadn't."]}}